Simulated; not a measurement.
{"formula": "NiSi4P4", "space_group": "P1", "property": "electric field gradients and quadrupole couplings", "method": {"name": "r²SCAN", "program": "our DFT code", "known_error": "In our tests on 74 crystals, 83 quadrupole couplings of various elements lay typically 10% from the measured ones, and within 25% four times in five, though small ones can be far off."}, "notes": ["The gradients are for atoms at rest. Vzz is the tensor's principal value of largest size. A coupling is the size of eQVzz/h, for the isotope's tabulated quadrupole moment Q (Stone, IAEA, INDC(NDS)-0833, 2021). A site's number counts its element's sites in the structure's order.", "The gradient at Ni is less sure than the known error says. In our repeats of gradients over 0.3 × 10²¹ V/m² that passed our other checks, our DFT code's and VASP's sizes differed by over a quarter at 17 of 48 sites of Ni and 12 of 44 of Ir, against 4% of all others."], "caution": "The crystal's structure or ground state is in some doubt; see the notes after the results.", "values": {"sites": {"Ni": {"Vzz_1e21_V_per_m2": -10.0, "asymmetry": 0.13, "Vzz_axis": "towards a neighbouring Si", "isotope": "61Ni", "quadrupole_coupling_size_MHz": 39.3, "highest_NQR_line_MHz": 19.7}, "Si1": {"Vzz_1e21_V_per_m2": 1.44, "asymmetry": 0.51}, "Si2": {"Vzz_1e21_V_per_m2": -4.62, "asymmetry": 0.49}, "Si3": {"Vzz_1e21_V_per_m2": -4.59, "asymmetry": 0.26}, "Si4": {"Vzz_1e21_V_per_m2": -3.68, "asymmetry": 0.27}, "P1": {"Vzz_1e21_V_per_m2": -2.41, "asymmetry": 0.43}, "P2": {"Vzz_1e21_V_per_m2": -5.28, "asymmetry": 0.21}, "P3": {"Vzz_1e21_V_per_m2": 3.36, "asymmetry": 0.55}, "P4": {"Vzz_1e21_V_per_m2": 1.78, "asymmetry": 0.61}}}, "structure": {"cell": {"a": 5.023, "b": 5.849, "c": 6.018, "alpha": 88.3, "beta": 72.04, "gamma": 65.53}, "sites": [["Ni", "1a", 0, 0, 0], ["Si", "1a", 0.2894, 0.3601, 0.3793], ["Si", "1a", 0.4159, 0.6386, 0.831], ["Si", "1a", 0.7201, 0.7757, 0.1909], ["Si", "1a", 0.9055, 1.0024, 0.6559], ["P", "1a", 0.2012, 0.0323, 0.2842], ["P", "1a", 0.41, 0.2869, 0.7075], ["P", "1a", 0.6647, 0.4176, 0.087], ["P", "1a", 0.8161, 0.6823, 0.5378]], "relaxed_in": "r²SCAN", "starting_structure": "a calculated one from the Alexandria database"}, "ground_state": {"method": "r²SCAN", "program": "our DFT code", "energy_above_hull_meV_per_atom": 83, "magnetic_order": "none"}, "notes_on_the_results": {"notes": ["By Löwdin's projections, Ni's d orbitals hold 8.86 electrons, and dxy + dx²−y² − (dxz + dyz)/2 − dz² is −0.36, with z along the axis of Vzz. These counts move charge from anions to cations, so they compare only between sites with like neighbours, and to about 0.03 electron. A positive imbalance makes Vzz more positive, but uneven p orbitals, which aren't counted, often outweigh it.", "At Si1, Si2, Si3, Si4, P1, P2, P3 and P4, a coarser mesh of k-points may change the gradient by up to a quarter, or by 0.04 × 10²¹ V/m² where it is small.", "The remaining notes are on the crystal's structure and ground state.", "The crystal's relaxation moved far from the starting structure.", "The ground state's bands, in r²SCAN, touch or overlap only slightly, and that functional can close a real gap."]}, "run_times": {"this_property": ["Our DFT code, r²SCAN single point with electric field gradients, 2 runs (9 atoms): 28 s (1,287 k-points) and 68 s (2,688 k-points) on 16 vCPUs (AMD EPYC).", "Our DFT code, r²SCAN single point (9 atoms, 630 k-points): 22 s on 16 vCPUs (AMD EPYC).", "Together these used 31 vCPU-minutes."]}}